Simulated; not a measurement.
{"formula": "K2Np3TiO12", "space_group": "R-3m", "property": "refractive index and optical absorption", "method": {"name": "r²SCAN by independent particles, moved to HSE06's gap, without excitons, local fields, phonons or spin–orbit coupling", "program": "dft", "known_error": "We have no test on magnets, and in our tests on 54 other crystals with direct gaps over 1.2 eV, it missed the refractive index measured below the gap by 3% on average."}, "notes": ["In a magnet one shift for all transitions is crude, and those within an ion's own shell, which colour many such crystals, are missing. With Np, spin–orbit coupling could lower the edge by anything from almost nothing to about 1.2 eV, and no value from this spectrum is corrected for that. If p, d or f levels of Np form a band edge, spin–orbit coupling mixes them, which can brighten a weak or forbidden transition, though not one that parity forbids, and can shrink the spread between polarisations. r²SCAN misplaces the f levels of Np, so the transitions from or to them are unreliable.", "Spin–orbit coupling, which is left out, splits a partly filled f shell, and may change the gap and this spectrum markedly.", "The onsets share the error of HSE06's gap. We have no test on such magnets, and in our tests on four magnetic dioxides of actinides HSE06 missed the measured gap by 0.3 eV on average.", "The remaining notes are on the crystal's structure and ground state.", "A partly filled 5f shell has several states in r²SCAN, and a calculation can end in one that is up to 0.1 eV per atom above the lowest, with another gap and another ranking of the magnetic orders.", "The ground state's moments on neptunium are the spins alone, without the orbital moments that spin–orbit coupling brings. The real moments on neptunium, and their order, may be quite different, or they may vanish.", "r²SCAN puts the filled 5f levels of neptunium too high and the empty ones too low, so the real gap may be much wider than r²SCAN's, as it was by 1.5 to 2 eV in our tests of three dioxides.", "With spin–orbit coupling a gap in r²SCAN is usually too narrow, so it needn't be nearer the real one than the gap without.", "r²SCAN can choose the wrong magnetic order, or give one to a crystal that really has none."], "caution": "Some of these results are doubtful; see the notes after them.", "structure": {"cell": {"a": 7.77, "c": 17.703}, "sites": [["K", "6c", 0, 0, 0.3532], ["Np", "9d", 0.5, 0, 0.5], ["Ti", "3a", 0, 0, 0], ["O", "18h", 0.1207, 0.8793, 0.9392], ["O", "18h", 0.1274, 0.8726, 0.197]], "relaxed_in": "r²SCAN", "starting_structure": "a calculated one from the Alexandria database"}, "values": {"refractive_index_at_long_wavelengths": 2.06, "electronic_permittivity": 4.26, "refractive_index_at_589_nm": 2.15, "refractive_index_at_589_nm_by_polarisation": {"across c": 2.14, "along c": 2.15}, "birefringence_at_long_wavelengths": 0.022, "birefringence_at_589_nm": 0.013, "abbe_number": 18, "onset_of_direct_absorption_at_1_per_μm_eV": 4.03, "onset_above_band_gap_eV": 0.66, "onset_of_direct_absorption_at_10_per_μm_eV": 4.2, "direct_absorption_at_589_nm_per_μm": 0, "efficiency_of_an_ideal_solar_cell_0.5_μm_thick_by_direct_absorption_percent": 0.3}, "ground_state": {"method": "r²SCAN", "program": "dft", "energy_above_hull_meV_per_atom": 71, "magnetic_order": "antiferromagnetic", "kind_of_order_is_decided_in_this_method": false}, "notes_on_the_results": {"notes": ["Every transition is moved up by 1.69 eV, which makes the least direct gap 3.38 eV, as in HSE06. That is also its band gap, to within 0.02 eV.", "The transition across r²SCAN's least direct gap is forbidden or nearly so: its Kane energy 2|p|²/m is under 0.01 eV. The first transition at that point whose mean Kane energy is 1 eV or more lies 2.13 eV higher.", "Direct absorption that is under 1 per μm, but can still matter in a thick piece, begins at the least direct gap of 3.38 eV.", "Some polarisation reaches 1 per μm at 3.99 eV, and at 4.08 eV all of them do, a spread of 0.09 eV. By axis, it is first reached at 4.02 eV across c and 4.08 eV along c.", "Up to 10 eV, the mean ε₂, smoothed by 0.1 eV, has peaks of 5.5 at 4.9 eV and 4.7 at 7.4 eV.", "The order of its spins splits polarisations that the given structure makes alike, so the spread of the onsets is unsure, and the birefringence may owe something to that order.", "The remaining notes are on the crystal's structure and ground state.", "The magnetic order is undecided, since the lowest states are too close to rank with confidence.", "The ground state's band edges weren't searched for again with spin–orbit coupling, so its gap with that may be too wide."]}, "run_times": {"this_property": ["HSE06 single point with band energies, 2 runs (36 atoms, 16 k-points, bands at 3 k-points, spin-polarised): 6.9 to 9.9 min each on 32 vCPUs (Intel Xeon).", "PBEsol+U single point, 2 runs (36 atoms, 4 k-points, spin-polarised): 29 to 41 s each on 4 vCPUs (Intel Xeon).", "PBEsol+U search for the lowest filling of the orbitals (36 atoms, 4 k-points, spin-polarised, light settings): 47 s on 4 vCPUs (Intel Xeon).", "r²SCAN single point with independent-particle optics, 2 runs (36 atoms, 98 k-points, spin-polarised): 2.2 min (1 k-point for the optics, 136 empty bands) and 86 min (206 empty bands, k·p interpolation between the k-points) on 16 vCPUs (Intel Xeon).", "Together these used 33 vCPU-hours."]}}